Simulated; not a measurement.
{"formula": "Ni8Al2Sb", "space_group": "C2/m", "property": "optical response and colour of a metal", "method": {"name": "r²SCAN", "program": "dft", "known_error": "In our tests on 21 metals, its reflectance near 633 nm missed the measured one by 4 percentage points in the median, but by 19 to 28 in copper, TiN and AuAl₂, and in an earlier test by 38 in VN."}, "notes": ["The spectrum is that of independent particles, without local fields or spin–orbit coupling. The free electrons' damping isn't calculated, but taken as 0.1 eV. The transitions between bands are smeared by 0.1 eV, and their lifetimes, which would smooth peaks and dips, are left out.", "A reflectance is a flat surface's at normal incidence, and the colour is that of its mirror reflection in daylight. They and ε are means over polarisations. The film is free-standing and has that mean ε, and the sunlight is AM1.5G. The sphere is far smaller than the wavelength, and a value for a range is a mean over photon energy.", "The lowest plasmon is taken as the first energy at which ε₁ rises through zero with an ε₂ under 2, or under 5 if that zero is sharp. The strongest peak of energy loss can lie far higher. Over 8 eV ε₁ often grazes zero, so the plasmon can be many eV wide, and another zero could have counted. Its energy hasn't been tested against measurement."], "structure": {"cell": {"a": 12.821, "b": 3.672, "c": 5.674, "beta": 105.78}, "sites": [["Ni", "4i", 0.0942, 0, 0.4658], ["Ni", "4i", 0.1822, 0, 0.9153], ["Ni", "4i", 0.3527, 0, 0.7983], ["Ni", "4i", 0.458, 0, 0.2824], ["Al", "4i", 0.2796, 0, 0.3473], ["Sb", "2a", 0, 0, 0]], "relaxed_in": "r²SCAN", "starting_structure": "a calculated one from the Alexandria database"}, "values": {"unscreened_plasma_energy_of_free_electrons_eV": 4.19, "least_unscreened_plasma_energy_over_polarisations_eV": 3.98, "polarisation_of_plasmon_and_onset": "in the direction in which the crystal conducts best", "lowest_plasmon_eV": 18.12, "interband_onset_eV": null, "reflectance_percent": {"450 nm": 47, "550 nm": 57, "633 nm": 61, "650 nm": 61}, "permittivity_at_633_nm": {"ε1": -7.3, "ε2": 16}, "interband_ε2": {"0.5 eV": 76, "0.75 eV": 53, "1 eV": 36, "1.25 eV": 29, "1.5 eV": 23, "2 eV": 15, "3 eV": 8.7, "5 eV": 9.6}, "plasmonic_quality_−ε1/ε2_at_633_nm": 0.45, "colour_CIELAB": {"L*": 80, "a*": 0, "b*": 10, "C*": 10}, "sunlight_absorbed_by_an_opaque_piece_percent": 37, "daylight_through_a_10_nm_film_percent": 31, "width_of_hyperbolic_range_eV": 0.0, "absorption_of_a_small_sphere_in_water_um2_per_um3": {"400 to 700 nm": 23, "700 to 1350 nm": 5.0}, "mean_interband_ε2_from_800_to_2500_nm": 40}, "ground_state": {"method": "r²SCAN", "program": "dft", "energy_above_hull_meV_per_atom": 82, "magnetic_order": "none"}, "notes_on_the_results": {"notes": ["The free electrons' plasma energy is 4.19 eV (4.5 at 8° from c, 4.1 along b and 4.0 nearly perpendicular to the bc plane). The plasmon is given for light polarised in the direction in which the crystal conducts best. That polarisation's ε₁ first rises through zero at 3.48 eV, but with an ε₂ of 7.2 that is too damped to count as a plasmon. The lowest zero that is sharp, or has little loss, is the plasmon at 18.12 eV.", "Up to 8 eV, the mean ε₂ of the transitions between bands has a local peak of 9.7 at 5.1 eV. For light polarised in the direction in which the crystal conducts best, the ε₂ of the transitions between bands is already over 1 at 0.3 eV, the lowest energy that is looked at, so no onset is given. A clear window, in which it stays under 1 just above the plasmon, is looked for only where the plasmon lies under 5 eV.", "The absorption of a small sphere of it in water has no strong, clear peak between 0.5 and 5 eV. The sphere's plasmon needs ε₁ near −3.5 and a small ε₂.", "From 5.46 eV to 5.82 eV, ε₁ is negative for one polarisation and positive for another, and that is the widest of several such stretches. But to count as hyperbolic it has to be larger in size than ε₂ in both, and no such range is 0.05 eV wide. Within that stretch it comes nearest at 5.70 eV, where ε is −0.99 + 8.8i at 47° from c and 1.0 + 9.6i at 32° from a."]}, "run_times": {"this_property": ["r²SCAN single point with independent-particle optics (11 atoms, 450 k-points, 167 bands, k·p interpolation between the k-points): 60 s on 16 vCPUs (AMD EPYC)."]}}